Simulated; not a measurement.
{"formula": "Ca3Al2As4", "space_group": "C2/c", "property": "point defect", "of": {"defect": "C on As's site", "site": ["As", "8f", 0.1544, 0.088, 0.9381]}, "method": {"name": "HSE06 supercell at one k-point, with the atoms held where r²SCAN left them after a search in PBEsol, and corrected for its size", "program": "VASP 6.6.1, with our DFT code for the band gap and the permittivities, and pydefect 0.10.1 for the correction", "known_error": "Only two deep acceptors' levels were checked, which were 0.06 and 0.13 eV deeper than measured."}, "notes": ["Charges from +1 to −1 were calculated, in a supercell of 54 atoms whose images lie 10.1 Å apart. There, at one mean-value k-point, away from Γ, VASP relaxed nine defect structures with PBEsol, and then, with r²SCAN, the best at each charge that the defect held. A relaxation stops, often at its first step in the second functional, once it is predicted to gain under 4 meV more in the first or 8 meV in the second, and that gain is counted. One that runs out of steps may have up to 50 meV left. The size correction (after Kumagai and Oba) uses a static permittivity of 14 to 24 by axis. Of two sites it is on the one that is lowest at a charge of −1, by 0.78 eV in PBEsol. Its other charges were started only there, and on another site its levels may differ.", "Only the nearest neighbours are listed, so longer bonds may be left out.", "A shallow level's depth isn't the hybrid's own, since the model takes its mass and permittivity from the study in r²SCAN.", "The remaining notes are on the crystal's structure and ground state.", "The gap in r²SCAN is typically 20 to 30% too narrow, by our tests."], "caution": "Some of these results are doubtful; see the notes after them.", "values": {"host_band_gap_eV": 1.73, "stable_charges": [0, -1], "transition_levels": [{"charges": "0/-1", "above_valence_band_eV": 0.01, "below_conduction_band_eV": 1.72, "kind": "shallow acceptor"}]}, "structure": {"cell": {"a": 12.982, "b": 10.108, "c": 6.636, "beta": 90.79}, "sites": [["Ca", "4e", 0, 0.0988, 0.25], ["Ca", "8f", 0.1214, 0.372, 0.9758], ["Al", "8f", 0.2038, 0.1241, 0.5891], ["As", "8f", 0.1115, 0.3294, 0.4763], ["As", "8f", 0.1544, 0.088, 0.9381]], "relaxed_in": "r²SCAN", "starting_structure": "a calculated one from the Materials Project"}, "ground_state": {"method": "r²SCAN", "program": "our DFT code", "energy_above_hull_meV_per_atom": 0, "magnetic_order": "none"}, "notes_on_the_results": {"notes": ["VASP then ran HSE06 on two of the defect's structures and on the perfect cell, with the atoms held. Those are the states that were stable in r²SCAN or might become so, and the hybrid hasn't tested any other charge. The valence-band top is the perfect cell's highest level, moved by r²SCAN's step from its k-point to the true top, and the gap of 1.7 eV is HSE06's by our DFT code.", "As the Fermi level rises through the gap, the defect's charge goes from 0 to −1. (0/−1) is shallow: no deeper state of its hole was found, and a hydrogen-like model with a calculated band mass of 0.33 free-electron masses binds it by roughly 0.015 eV. No positive state was found to be stable in the gap.", "Counting from the valence-band top, the study from r²SCAN's energies, in the same gap, has (0/−1) shallow, about 0.015 eV from the valence-band top by a hydrogen-like model.", "At a charge of −1, it has 2 Al at 1.98 Å and 4 Ca at 2.64 to 2.87 Å, where As had 2 Al at 2.44 Å and 4 Ca at 2.90 to 3.01 Å.", "In HSE06 some of the charge is in a band at a charge of 0, so that state is left out.", "These further numbers aren't settled. A state at a charge of 0 isn't counted, since some of the charge is in a band. If it is counted, then by HSE06's own states, at 0 and −1, (0/−1) lies 0.11 eV inside the valence band. The energy of so spread a hole depends on the cell. At its one k-point, the perfect crystal's highest filled level lies 0.36 eV below the valence-band top, and the hole gains up to 0.10 eV by exchange with itself.", "Another form of this crystal is 4 meV per atom lower, so this one may be unstable to a distortion that this supercell can't hold."]}, "run_times": {"this_property": ["Our DFT code, r²SCAN single point (18 atoms, 24 k-points): 9 s on 4 vCPUs (AMD EPYC).", "Our DFT code, HSE06 single point with band energies (18 atoms, 36 k-points, bands at 1 k-point): 2.3 min on 32 vCPUs (AMD EPYC).", "Our DFT code, r²SCAN single point with band energies (18 atoms, 50 k-points, bands at 4 k-points): 15 s on 4 vCPUs (AMD EPYC).", "Our DFT code, r²SCAN DFPT Γ-point phonons, permittivity and Born charges with their ground state (18 atoms, 54 k-points, further k-points of its own for the field's response): 3.0 min on 16 vCPUs (AMD EPYC).", "pydefect, finite-size charge corrections, 10 runs: 2 s each on 4 vCPUs (Intel Xeon), summing to 20 s.", "Its runs, timed or not, include those on the perfect crystal, and the semilocal search for the defect's structures."]}}